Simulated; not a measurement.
{"formula": "Rb3TlTe2", "space_group": "Ibam", "property": "refractive index and optical absorption", "method": {"name": "r²SCAN+rVV10 by independent particles, moved to HSE06's gap, without excitons, local fields, phonons or spin–orbit coupling", "program": "dft", "known_error": "In our tests on 54 crystals with direct gaps over 1.2 eV, it missed the refractive index measured below the gap by 3% on average, while Abbe numbers were about a quarter too high, and absorption near the edge was often only half the measured."}, "notes": ["If p, d or f levels of Tl and Te form a band edge, spin–orbit coupling mixes them, which can brighten a weak or forbidden transition, though not one that parity forbids, and can shrink the spread between polarisations.", "The onsets share the error of HSE06's gap. In our tests on 150 semiconductors to which it gave 1 to 4 eV, HSE06 missed the measured gap by 0.3 eV on average, and was up to about 1 eV too narrow in ionic ones.", "Coordinates of k are in the reciprocal axes of the conventional cell.", "The remaining notes are on the crystal's structure and ground state.", "The gap in r²SCAN+rVV10 is typically 20 to 30% too narrow, by our tests."], "caution": "Some of these results are doubtful; see the notes after them.", "structure": {"cell": {"a": 7.532, "b": 18.305, "c": 7.485}, "sites": [["Rb", "4a", 0, 0, 0.25], ["Rb", "8j", 0.24, 0.3224, 0], ["Tl", "4b", 0.5, 0, 0.25], ["Te", "8j", 0.2391, 0.6242, 0]], "relaxed_in": "r²SCAN+rVV10", "starting_structure": "a calculated one from the Alexandria database"}, "values": {"refractive_index_at_long_wavelengths": 2.33, "electronic_permittivity": 5.44, "refractive_index_at_589_nm": 2.72, "refractive_index_at_589_nm_by_polarisation": {"along a": 2.6, "along b": 2.8, "along c": 2.77}, "birefringence_at_long_wavelengths": 0.113, "birefringence_at_589_nm": 0.204, "abbe_number": null, "onset_of_direct_absorption_at_1_per_μm_eV": 1.89, "onset_above_band_gap_eV": 0.24, "onset_of_direct_absorption_at_10_per_μm_eV": 2.55, "direct_absorption_at_589_nm_per_μm": 3.3, "efficiency_of_an_ideal_solar_cell_0.5_μm_thick_by_direct_absorption_percent": 21.7}, "ground_state": {"method": "r²SCAN+rVV10", "program": "dft", "energy_above_hull_meV_per_atom": 38, "magnetic_order": "none"}, "notes_on_the_results": {"notes": ["Every transition is moved up by 0.25 eV, which makes the least direct gap 1.68 eV, as in HSE06. The band gap in HSE06 is 1.65 eV, and without phonons nothing is absorbed between the two.", "The transition across r²SCAN+rVV10's least direct gap, at a point near k = (0.28, 1, 0), is forbidden or nearly so: its Kane energy 2|p|²/m is under 0.01 eV. The first transition at that point whose mean Kane energy is 1 eV or more lies 0.92 eV higher.", "Some polarisation reaches 1 per μm at 1.87 eV, and at 2.11 eV all of them do, a spread of 0.24 eV. By axis, it is first reached at 1.87 eV along a, 1.92 eV along b and 2.11 eV along c.", "Up to 9 eV, the mean ε₂, smoothed by 0.1 eV, has a peak of 10 at 3.9 eV.", "Light of 589 nm lies above the direct gap, so the index there is the real part of a complex one, which we haven't tested and which can change fast with the wavelength. The mean index rises by 0.1172 from 656 to 486 nm, for an Abbe number of 14.7, which doesn't count, since the crystal absorbs at or near those wavelengths.", "Sunlight (AM1.5G) offers 24.0 mA/cm² above the band gap of 1.65 eV, of which a film 500 nm thick on a mirror, with no reflection at its front, absorbs 17.6. With only the radiative loss of a perfect absorber with that gap, a film's efficiency would be 21.7%.", "Spin–orbit coupling, which is left out, narrows the least direct gap by 0.12 eV, and may move the onsets by as much."]}, "run_times": {"this_property": ["HSE06 single point with band energies (12 atoms, 32 k-points, bands at 8 k-points): 28 s on 32 vCPUs (AMD EPYC).", "r²SCAN+rVV10 single point with independent-particle optics (12 atoms, 32 k-points, 158 bands, k·p interpolation between the k-points): 1.8 min on 4 vCPUs (Intel Xeon).", "r²SCAN+rVV10 single point with independent-particle optics (12 atoms, 32 k-points, 1 k-point for the optics, 23 empty bands): 58 s on 4 vCPUs (Intel Xeon).", "Together these used 26 vCPU-minutes."]}}